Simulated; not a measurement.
{"formula": "Cu3(PO4)2", "space_group": "P2_1/c", "property": "relaxed structure and formation energy", "method": {"name": "r²SCAN", "program": "dft", "known_error": "On oxides and halides in our tests, it missed measured formation enthalpies by 0.07 eV per atom and volumes by 1% on average. Its competing phases and elements may have used any of our builds. Put on one zero, their energies agreed within 0.13 meV per atom in nine of ten, but about one magnetic run in fifty ended in another state."}, "notes": ["A learned potential took the relaxation's first steps, and DFT finished it. No distortion of lower symmetry was looked for, except any that an order of spins or orbitals brings, so the crystal may be unstable against one.", "The hull is built from a list of measured and predicted phases of these elements, in the same method. Most of those were relaxed by a learned potential and then loosely by DFT, which in a few left the potential's cell as it was.", "In our tests the cohesive energies of 22 transition metals missed by 0.4 eV per atom on average, and a compound carries its elements' errors in proportion.", "A label such as Cu1 counts that element's sites, in the structure's order.", "The formation energy is relative to fcc Cu, black P (measured enthalpies usually start from red P or else from white P, which lies higher) and O₂ molecules.", "r²SCAN can choose the wrong magnetic order, or give one to a crystal that really has none."], "caution": "Some of these results are doubtful; see the notes after them.", "values": {"formation_energy_eV_per_atom": -1.634, "energy_above_hull_meV_per_atom": 34, "cohesive_energy_eV_per_atom": 4.8, "band_gap_eV": 1.26, "gap_is_direct": true, "least_direct_gap_eV": 1.26, "density_g_per_cm3": 4.61, "volume_Å3_per_atom": 10.55, "magnetic_order": "ferrimagnetic", "kind_of_order_is_decided_in_this_method": false, "net_moment_μB_per_formula_unit": 1.0, "dimensions_of_bonding": 3, "is_polar": false, "nearest_neighbours_Å": {"P–O": 1.51, "Cu–O": 1.89}, "neighbours": {"Cu1": "4 O (2 at 1.93 and 2 at 1.95 Å) [CuO₄ square, angles 84 to 96°]", "Cu2": "5 O (4 at 1.89 to 2.00 and 1 at 2.29 Å)", "P": "4 O (1 at 1.51, 1 at 1.53 and 2 at 1.57 Å)", "O1 and O2": "1 P at 1.57 Å and 2 Cu at 1.93 to 2.00 Å", "O3": "1 P at 1.51 Å and 1 Cu at 1.89 Å (P–O–Cu 135°)", "O4": "1 P at 1.53 Å and 2 Cu at 1.93 and 2.29 Å"}, "shortest_distances_of_other_pairs_Å": {"Cu–Cu": 2.81}, "lowest_mixture_of_other_formulas": [{"formula": "Cu4O(PO4)2", "space_group": "Pnma", "share_of_atoms": 0.577, "formation_energy_eV_per_atom": -1.539, "structure_is_from": "the Materials Project"}, {"formula": "Cu2P2O7", "space_group": "C2/c", "share_of_atoms": 0.423, "formation_energy_eV_per_atom": -1.811, "structure_is_from": "the Materials Project"}], "energy_above_that_mixture_meV_per_atom": 21}, "measured": ["Measured on Cu3(PO4)2 (P-1): formation enthalpy -2231.4 kJ/mol (298 K).", "Measured on Cu3P2O8 (P-1): volume 10.82 Å³/atom (diffraction)."], "structure": {"cell": {"a": 6.003, "b": 7.537, "c": 6.432, "beta": 109.51}, "sites": [["Cu", "2a", 0, 0, 0], ["Cu", "4e", 0.271, 0.234, 0.3928], ["P", "4e", 0.2598, 0.6157, 0.1555], ["O", "4e", 0.0521, 0.746, 0.5877], ["O", "4e", 0.2257, 0.0048, 0.8408], ["O", "4e", 0.2536, 0.5104, 0.9537], ["O", "4e", 0.4949, 0.7154, 0.2508]], "relaxed_in": "r²SCAN", "before_relaxation": {"source": "a calculated one from the Alexandria database", "space_group": "P2_1/c", "cell": {"a": 6.052, "b": 7.577, "c": 6.687, "beta": 108.54}, "sites": [["Cu", "2a", 0, 0, 0], ["Cu", "4e", 0.2717, 0.2331, 0.3972], ["P", "4e", 0.2625, 0.6151, 0.1624], ["O", "4e", 0.0612, 0.7425, 0.604], ["O", "4e", 0.2273, 0.0033, 0.8438], ["O", "4e", 0.2514, 0.5102, 0.9654], ["O", "4e", 0.4998, 0.7115, 0.2515]]}}, "notes_on_the_results": {"notes": ["Through its 4 O, Cu1 shares edges with 2 Cu, and corners with 4 P. Through its 5 O, Cu2 shares an edge with 1 Cu, and corners with 2 Cu (Cu–O–Cu 100°) and 5 P. Through its 4 O, P shares corners with 7 Cu.", "The crystal lies 34 meV per atom above another structure of this formula, one from the Materials Project in space group P-1. That structure has a formation energy of −1.667 eV per atom and 10.9 Å³ per atom, and is listed with 13 atoms in its primitive cell. On its own mesh of k-points, that structure's gap is 1.3 eV in r²SCAN (a full calculation may find another magnetic order, and a gap that differs by about 1 eV). The Materials Project or the COD lists a sample in that space group.", "The magnetic order is undecided, since the lowest states are too close to rank with confidence.", "The band gap is direct, at Γ. Both edges of the gap belong to the minority spin. The valence bands are as high at a point near k = (0.49, 0.21, 0.01), to within 0.01 eV. Here k is in the reciprocal axes of the conventional cell.", "Without a U, the gap in r²SCAN of a compound with moments on an open d shell can be several times too narrow."]}, "run_times": {"relaxation_and_ground_state": ["The learned potential PET-MAD, first guess at the structure, which DFT may not use (26 atoms): 13 s on 4 vCPUs (Intel Xeon).", "r²SCAN single point, 27 runs (spin-polarised): from 9 s (26 atoms, 48 k-points, light settings) to 90 s (26 atoms, 144 k-points) on 16 vCPUs, summing to 13 min.", "r²SCAN single point (26 atoms, 48 k-points, light settings): 24 s on 4 vCPUs (Intel Xeon).", "r²SCAN relaxation, 5 runs (spin-polarised): from 32 s (26 atoms, 45 k-points, 5 steps) to 47 s (26 atoms, 45 k-points, 6 steps) on 16 vCPUs (Intel Xeon), summing to 3.1 min.", "r²SCAN single point with band energies, 3 runs (26 atoms, 144 k-points, spin-polarised): from 52 s (bands at 15 k-points) to 80 s (bands at 87 k-points) on 16 vCPUs (Intel Xeon), summing to 3.3 min.", "Together these used 5.2 vCPU-hours."]}}